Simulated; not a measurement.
{"formula": "Pa2GeS6", "space_group": "Pnnm", "property": "orbital make-up of the electronic states", "method": {"name": "r²SCAN+rVV10, with Löwdin's projections of the states", "program": "our DFT code", "known_error": "In our tests on 61 crystals, our DFT code and VASP agreed within 0.05 eV on a centre and 1 point on a share nine times in ten, but another choice of orbitals often changes a share by 10 to 60% of itself, and typically moves a centre by 0.1 eV, or by 0.3 for an early metal's d and 0.7 for a metal's p."}, "notes": ["Our DFT code projects the states on free atoms' orbitals, made orthogonal by Löwdin's method, and our own script averages over energy, so counts and shares are approximate.", "A shell's centre is the mean energy of the middle 80% of its filled states, over all its element's atoms, and its marks are the means around their 10% and 90% points. Its count includes its share of the bonds, so a formally empty shell has one too.", "Energies are from the valence-band top, and states are counted down to −12 eV, or −17 for Pa 6d, Ge 4s, Ge 4p and S 3p. A shell may have gaps between its marks, so its centre is a mean and needn't be a level. Weight in a distant band can pull a mark far out, and the centre too.", "In reality the 5f states of Pa are much changed by spin–orbit coupling and by correlation, which are left out, so their figures are only a rough guide.", "The shares of the highest filled and the lowest empty state are means over any states that are degenerate with them. Those within 0.3 eV can differ, since a flatter band nearby can outweigh that state.", "The rest of the states lies in shells that aren't named, such as most elements' outer s, or in no orbital, as between the atoms. Most metals' empty p shells aren't projected on, so their neighbours' counts and shares take in part of that weight.", "The d shell of Pa is wide enough to take in part of the neighbours' states, so its weight in the filled states can be too high.", "The remaining notes are on the crystal's structure and ground state.", "Few compounds of Pa have been made, so a missing competing phase is likelier than usual.", "The gap in r²SCAN+rVV10 is typically 20 to 30% too narrow, by our tests.", "With spin–orbit coupling a gap in r²SCAN+rVV10 is usually too narrow, so it needn't be nearer the real one than the gap without."], "values": {"filled_shells": {"Pa 6d": {"electrons_per_atom": 2.7, "centre_eV": null, "lower_mark_eV": null, "upper_mark_eV": -1.4}, "Pa 5f": {"electrons_per_atom": 1.6, "centre_eV": -1.76, "lower_mark_eV": -3.7, "upper_mark_eV": -0.6}, "Ge 4s": {"electrons_per_atom": 1.9, "centre_eV": -5.9, "lower_mark_eV": -11.2, "upper_mark_eV": -0.3}, "Ge 4p": {"electrons_per_atom": 1.7, "centre_eV": null, "lower_mark_eV": null, "upper_mark_eV": -2.4}, "S 3p": {"electrons_per_atom": 4.3, "centre_eV": -2.4, "lower_mark_eV": -4.1, "upper_mark_eV": -1.1}}, "shares_within_0.3_eV_of_the_valence_band_top_percent": {"S 3p": 40, "Ge 4s": 24, "Pa 5f": 23, "Pa 6d": 9, "the rest": 3}, "shares_within_0.3_eV_of_the_conduction_band_bottom_percent": {"Pa 5f": 93, "Pa 6d": 3, "S 3p": 2, "Ge 4p": 1, "the rest": 2}, "shares_of_the_highest_filled_state_percent": {"S 3p": 45, "Pa 5f": 26, "Ge 4s": 21, "Pa 6d": 2, "the rest": 5}, "shares_of_the_lowest_empty_state_percent": {"Pa 5f": 90, "Pa 6d": 4, "Ge 4p": 3, "S 3p": 1, "the rest": 2}}, "structure": {"cell": {"a": 5.982, "b": 6.757, "c": 11.316}, "sites": [["Pa", "4e", 0, 0, 0.1786], ["Ge", "2c", 0, 0.5, 0], ["S", "4g", 0.2199, 0.1629, 0], ["S", "8h", 0.2482, 0.6776, 0.1613]], "relaxed_in": "r²SCAN+rVV10", "starting_structure": "a calculated one from the Alexandria database"}, "ground_state": {"method": "r²SCAN+rVV10", "program": "our DFT code", "energy_above_hull_meV_per_atom": 93, "magnetic_order": "none"}, "notes_on_the_results": {"notes": ["Part of Pa 6d lies far down, among the s bands, which pull its lower mark down to −12.4 eV, and can pull its centre too, which comes out at −4.66 eV, so neither is given as a value.", "Part of Ge 4p lies far down, among the s bands, which pull its lower mark down to −12.1 eV, and can pull its centre too, which comes out at −4.89 eV, so neither is given as a value."]}, "run_times": {"this_property": ["Our DFT code, r²SCAN+rVV10 single point with density of states (18 atoms, 60 k-points, 400-point k-mesh for the density of states): 58 s on 16 vCPUs (Intel Xeon)."]}}